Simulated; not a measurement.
{"formula": "Rb2RaTa2O7", "space_group": "I4/mmm", "property": "refractive index and optical absorption", "method": {"name": "r²SCAN by independent particles, moved to HSE06's gap, without excitons, local fields, phonons or spin–orbit coupling", "program": "dft", "known_error": "In our tests on 54 crystals with direct gaps over 1.2 eV, it missed the refractive index measured below the gap by 3% on average, while Abbe numbers were about a quarter too high, and absorption near the edge was often only half the measured."}, "notes": ["The onsets share the error of HSE06's gap. In our tests on 25 oxides of early transition metals to which it gave 2 to 4 eV, HSE06 missed the measured gap, mostly an edge of absorption, by 0.4 eV on average, and was usually too wide.", "Coordinates of k are in the reciprocal axes of the conventional cell.", "The remaining notes are on the crystal's structure and ground state.", "Nearly all the compounds of Ra from which the hull is built are copies of like elements' compounds, so a missing competing phase is likelier than usual.", "The gap in r²SCAN is typically 20 to 30% too narrow, by our tests.", "With spin–orbit coupling a gap in r²SCAN is usually too narrow, so it needn't be nearer the real one than the gap without."], "caution": "Some of these results are doubtful; see the notes after them.", "values": {"refractive_index_at_long_wavelengths": 1.98, "electronic_permittivity": 3.94, "refractive_index_at_589_nm": 2.03, "refractive_index_at_589_nm_by_polarisation": {"across c": 2.02, "along c": 2.05}, "birefringence_at_long_wavelengths": 0.038, "birefringence_at_589_nm": 0.036, "abbe_number": 31, "onset_of_direct_absorption_at_1_per_μm_eV": 4.68, "onset_above_band_gap_eV": 1.18, "onset_of_direct_absorption_at_10_per_μm_eV": 4.77, "direct_absorption_at_589_nm_per_μm": 0, "efficiency_of_an_ideal_solar_cell_0.5_μm_thick_by_direct_absorption_percent": 0.1}, "structure": {"cell": {"a": 4.051, "c": 22.861}, "sites": [["Rb", "4e", 0, 0, 0.1931], ["Ra", "2a", 0, 0, 0], ["Ta", "4e", 0, 0, 0.4035], ["O", "2b", 0, 0, 0.5], ["O", "4e", 0, 0, 0.3231], ["O", "8g", 0, 0.5, 0.0903]], "relaxed_in": "r²SCAN", "starting_structure": "a guess, made by putting other elements into another crystal's structure, with its cell estimated from like compounds, by learned potentials and a fit to DFT's volumes"}, "ground_state": {"method": "r²SCAN", "program": "dft", "energy_above_hull_meV_per_atom": 0, "magnetic_order": "none"}, "notes_on_the_results": {"notes": ["Every transition is moved up by 0.98 eV, which makes the least direct gap 3.73 eV, as in HSE06. The band gap in HSE06 is 3.50 eV, and without phonons nothing is absorbed between the two.", "The transition across r²SCAN's least direct gap, at the zone-boundary point k = (0, 0, 1), is weak: its Kane energy 2|p|²/m is 0.15 eV, as a mean over polarisations (0.22 across c and 0.00 along c). That is summed over the 2 transitions within about 0.03 eV of the lowest. The first transition at that point whose mean Kane energy is 1 eV or more lies 0.99 eV higher.", "Direct absorption that is under 1 per μm, but can still matter in a thick piece, begins at the least direct gap of 3.73 eV.", "Some polarisation reaches 1 per μm at 4.68 eV, and at 5.27 eV all of them do, a spread of 0.59 eV. By axis, it is first reached at 4.68 eV across c and 5.27 eV along c.", "Up to 11 eV, the mean ε₂, smoothed by 0.1 eV, has peaks of 5.6 at 7.1 eV and 5.1 at 10.8 eV.", "Spin–orbit coupling, which is left out, narrows the least direct gap by 0.22 eV, and may move the onsets by as much."]}, "run_times": {"this_property": ["HSE06 single point with band energies (12 atoms, 49 k-points, bands at 4 k-points): 23 s on 16 vCPUs (Intel Xeon).", "r²SCAN single point with independent-particle optics, 2 runs (12 atoms, 100 k-points): 13 s (1 k-point for the optics, 36 empty bands) and 3.2 min (55 empty bands, k·p interpolation between the k-points) on 4 vCPUs (Intel Xeon).", "Together these used 20 vCPU-minutes."]}}